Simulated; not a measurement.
{"fragment": "SiCl2N(C(CH3)(NCH3))(CH3)", "formula": "SiC4H9N2Cl2", "face": "δ-Ni₂Si(100)", "about": "Part of a network of reactions for the thermal atomic layer deposition of Ni2Si on itself. The slab was cut from the crystal at rev-vdW-DF2's lattice (a = 5.016, b = 3.715, c = 7.040 Å), and is 6.9 Å thick, with its lowest 44% of atoms held and Ni outermost. In rev-vdW-DF2 it had the lowest surface energy, by only 1 to 3%, of 57 endings of 9 low-index faces that aren't polar, each in its smallest cell, at chemical potentials midway between those of the film's equilibria with its two neighbouring solids. In rev-vdW-DF2's tests of this slab with Cl, CO and an adatom, a finer k-mesh than the energies' moved an energy of adsorption by up to 0.007 eV (0.5%), a wider cell (where the site was the same) by 0.009 eV (0.7%), and more held layers by 0.07 eV (5.0%), where the percentages are of those energies' mean size. The film is taken to be this form of the crystal, though it may grow in another, or be amorphous.", "method": "Plane-wave PAW DFT. rev-vdW-DF2 made the structures and vibrations, from starts that learned potentials proposed, and r²SCAN+rVV10, optB88-vdW and RPBE are single points on those structures. optB88-vdW is close kin to rev-vdW-DF2, so their agreement shows little, and RPBE has no dispersion, so it binds large fragments too weakly. A star marks what is adsorbed. Each fragment is alone in its cell on a clean face, where a film that grows is crowded and rough. Energies are electronic, with no zero-point energy unless they say so. The slab is Ni48Si24, with its lowest 32 atoms held, in a cell of 1.05 nm² by 25 Å, with a dipole correction. Its k-mesh is 2×2 shifted for structures and 3×3 for energies, which are extrapolated from a Gaussian smearing of 0.2 eV. Each energy had a search for lower electronic states. rev-vdW-DF2's also tested for a magnet, and the other methods have spin only where it found one. Free molecules and solids were relaxed in rev-vdW-DF2 too, in cells and meshes of their own, and each method has one cutoff for them and the slab. Atoms count as bonded within 1.22 times the sum of their covalent radii plus 0.1 Å, and hollows of different stacking aren't told apart. Wavenumbers are with the slab held still, so by the reduced mass the stretch of a bond to one of its atoms is too low, by up to about half where that atom is much the lighter.", "search": "The learned potential PET-MAD relaxed 112 starts, which were made by docking it at random sites. It then tried 96 changes to the lowest. Another learned potential relaxed 144 more starts. DFT relaxed 5 of the proposed structures.", "known_errors": ["Against 9 binding energies of H, O and small molecules on Ru, Rh and Ir, derived from measurements, the mean absolute error was 0.33 eV (29% of the mean size) in rev-vdW-DF2, 0.49 (43%) in r²SCAN+rVV10, 0.33 (29%) in optB88-vdW and 0.29 (25%) in RPBE. In rev-vdW-DF2, all of them were too strong. RPBE's error is mostly that of NH₃ and two alkanes, which it binds too weakly or not at all. In rev-vdW-DF2, 7 differences between them of over 0.2 eV (0.61 on average) were 25% off, and 100% had the right sign. So rev-vdW-DF2 missed our pass mark (0.2 eV and 25%, with differences under 50% off and 85% right in sign). Trends between faces are barely tested. No measured case had a halogen, a precursor or a large ligand, or was on Mo or a compound.", "A random 75 early fragments were searched again, about three times as hard and from another seed. In rev-vdW-DF2 that found a state over 0.1 eV lower (3% of a mean formation energy) in 6 of them, by at most 0.8 eV. The larger ones among them had had about 50 to 65 starts on PET-MAD, where later ones have 112."], "first_starts_that_became_something_else_on_PET-MAD": {"SiClN(C(CH3)(NCH3))(CH3)* + Cl*": 10, "SiN(C(CH3)(NCH3))(CH3)* + 2 Cl*": 4, "[CH3][N]1[C]2([CH3])[N]([CH3])[Si]12[Cl]* + Cl*": 2, "[CH3][N]1[C]2([CH3])[N]([CH3])[Si]12([Cl])[Cl]*": 2}, "formation_energy_eV": {"reaction": "4 CH4(g) + 2 NH3(g) + SiH4(g) + 2 HCl(g) → SiCl2N(C(CH3)(NCH3))(CH3)* + 9.5 H2(g)", "rev-vdW-DF2": -0.12, "r²SCAN+rVV10": 0.11, "optB88-vdW": -0.28, "RPBE": 2.77, "range": "3.05 eV, 372% of their mean size (0.39 eV without RPBE)", "signs": "differ"}, "in_rev-vdW-DF2": {"bonded": "N to 1 Ni; Si to 2 Ni and 1 Si; Cl to 1 Ni", "bonds_to_the_slab_Å": {"N5–Ni(s)": [1.94], "Si16–Ni(s)": [2.23, 2.42], "Si16–Si(s)": [2.91], "Cl18–Ni(s)": [2.3]}, "own_bonds_Å": {"C1–N5": 1.47, "N5–C6": 1.3, "C6–C7": 1.51, "C6–N11": 1.4, "N11–C12": 1.48, "N11–Si16": 1.78, "Si16–Cl17": 2.12, "Si16–Cl18": 2.24}, "bader_charge_e": -0.1, "bader_charges_e": {"C1": 0.31, "N5": -1.1, "C6": 1.01, "C7": 0.01, "N11": -1.42, "C12": 0.31, "Si16": 1.96, "Cl17": -0.74, "Cl18": -0.66}, "work_function_eV": {"clean": 4.95, "with_it": 4.12}, "d_band_centre_of_the_bonded_atoms_when_clean_eV": -1.43, "largest_move_of_a_slab_atom_Å": 0.32, "wavenumbers_cm-1": "41 45 61 80 89 95 115 127 156 157 174 190 201 213 252 276 304 357 372 392 463 477 507 569 680 837 967 990 1021 1068 1086 1100 1104 1149 1281 1345 1378 1409 1417 1422 1432 1439 1449 1453 1550 2916 2923 2945 2982 2984 3000 3004 3048 3062", "poses_and_their_eV_above_it_on_the_structures_mesh": [["N to 1 Ni; Si to 2 Ni and 1 Si; Cl to 1 Ni", 0.0], ["N to 1 Ni (×2); Si to 2 Ni", 0.03], ["N to 1 Ni (×2); Si to 2 Ni and 1 Si; Cl to 1 Ni", 0.1], ["N to 1 Ni and 1 Si; Si to 3 Ni and 1 Si; Cl to 1 Ni (×2)", 0.14], ["N to 1 Ni (×2); Si to 3 Ni; Cl to 1 Ni", 0.24]], "structure_Å": "C1 0.00 0.00 2.72; H2 -0.97 -0.03 3.25; H3 0.80 -0.18 3.45; H4 0.01 -0.81 1.99; N5 0.17 1.29 2.03; C6 0.43 2.33 2.76; C7 0.67 2.22 4.25; H8 -0.16 1.66 4.71; H9 0.72 3.20 4.72; H10 1.59 1.66 4.48; N11 0.51 3.61 2.20; C12 1.66 4.43 2.63; H13 2.58 3.84 2.57; H14 1.55 4.85 3.64; H15 1.76 5.28 1.93; Si16 -0.88 4.53 1.59; Cl17 -1.08 6.14 2.97; Cl18 -2.55 3.26 2.38; Ni(s) 0.10 1.15 0.10; Si(s) -0.31 3.21 -0.94; Ni(s) -0.81 5.37 -0.47; Ni(s) -2.52 3.55 0.10"}, "run_times": ["a search for a fragment's poses with the learned potential PET-MAD (90 atoms): 844 s on 16 vCPUs (Intel Xeon).", "relaxations with a learned potential, and not DFT (90 atoms): 16 s on one shared H100.", "rev-vdW-DF2 relaxation of a slab, 6 runs (72 to 90 atoms): 23 to 510 s each on 16 vCPUs (AMD EPYC, Intel Xeon).", "rev-vdW-DF2 single point on a slab, with a search for lower electronic states, 4 runs (72 to 90 atoms): 17 to 260 s each on 16 vCPUs (AMD EPYC).", "r²SCAN+rVV10 single point on a slab, with a search for lower electronic states, 2 runs (72 to 90 atoms): 100 to 137 s each on 16 vCPUs (AMD EPYC).", "optB88-vdW single point on a slab, with a search for lower electronic states, 2 runs (72 to 90 atoms): 37 to 121 s each on 16 vCPUs (AMD EPYC, Intel Xeon).", "RPBE single point on a slab, with a search for lower electronic states, 2 runs (72 to 90 atoms): 30 to 50 s each on 16 vCPUs (AMD EPYC).", "rev-vdW-DF2 force constants of an adsorbate by finite differences in the DFT code, 3 runs (90 atoms): 662 to 826 s each on 16 vCPUs (AMD EPYC, Intel Xeon)."]}